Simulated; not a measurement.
{"formula": "La2CoGa6", "space_group": "Fm-3m", "property": "orbital make-up of the electronic states", "method": {"name": "r²SCAN, with Löwdin's projections of the states", "program": "our DFT code", "known_error": "In our tests on 61 crystals, our DFT code and VASP agreed within 0.05 eV on a centre and 1 point on a share nine times in ten, but another choice of orbitals often changes a share by 10 to 60% of itself, and typically moves a centre by 0.1 eV, or by 0.3 for an early metal's d and 0.7 for a metal's p."}, "notes": ["Our DFT code projects the states on free atoms' orbitals, made orthogonal by Löwdin's method, and our own script averages over energy, so counts and shares are approximate.", "A shell's centre is the mean energy of the middle 80% of its filled states, over all its element's atoms, and its marks are the means around their 10% and 90% points. Its count includes its share of the bonds, so a formally empty shell has one too.", "Energies are from the Fermi level, and states are counted down to −12 eV, or −17 for La 5d, Ga 4s and Ga 4p. A shell may have gaps between its marks, so its centre is a mean and needn't be a level. Weight in a distant band can pull a mark far out, and the centre too.", "Densities of states are of both spins, and are converged to about 5%, except beside narrow peaks and in dips. Those at the Fermi level are averaged over about 0.1 eV, so beside a steep edge they take in its tail.", "The rest of the states lies in shells that aren't named, such as most elements' outer s, or in no orbital, as between the atoms. Most metals' empty p shells aren't projected on, so their neighbours' counts and shares take in part of that weight.", "The d shell of La is wide enough to take in part of the neighbours' states, so its weight in the filled states and at the Fermi level can be too high.", "The f shell of La is empty in the free atom, so its count is mixed in from other states, and its weight in the filled states and at the Fermi level depends much on the projection.", "The remaining notes are on the crystal's structure and ground state.", "r²SCAN puts the magnetic metals Cr, Fe and Co too low in energy beside many of their compounds, so one that has been made can seem unstable, most of all where that element is among its competing phases."], "caution": "The crystal's structure or ground state is in some doubt; see the notes after the results.", "values": {"filled_shells": {"La 5d": {"electrons_per_atom": 2.4, "centre_eV": -2.6, "lower_mark_eV": -6.7, "upper_mark_eV": -0.5}, "La 4f": {"electrons_per_atom": 0.2, "centre_eV": -1.56, "lower_mark_eV": -4.8, "upper_mark_eV": -0.2}, "Co 3d": {"electrons_per_atom": 7.9, "centre_eV": -1.47, "lower_mark_eV": -2.6, "upper_mark_eV": -0.4}, "Ga 4s": {"electrons_per_atom": 1.1, "centre_eV": -6.03, "lower_mark_eV": -9.2, "upper_mark_eV": -3.2}, "Ga 4p": {"electrons_per_atom": 2.0, "centre_eV": -2.94, "lower_mark_eV": -8.7, "upper_mark_eV": -0.7}}, "states_at_the_fermi_level_per_eV_per_atom": 0.34, "mean_states_per_eV_per_atom_in_ranges_from_the_fermi_level": {"−1.5 to 0 eV": 0.65, "−0.3 to 0 eV": 0.6, "0 to 0.3 eV": 0.36, "0 to 1.5 eV": 0.42}, "shares_at_the_fermi_level_percent": {"Ga 4p": 32, "Co 3d": 30, "La 5d": 25, "Ga 4s": 5, "La 4f": 4, "the rest": 3}, "states_at_the_fermi_level_per_eV_per_atom_of_its_element": {"La 5d": 0.39, "La 4f": 0.066, "Co 3d": 0.91, "Ga 4s": 0.025, "Ga 4p": 0.16}}, "structure": {"cell": {"a": 8.884}, "sites": [["La", "8c", 0.25, 0.25, 0.25], ["Co", "4a", 0, 0, 0], ["Ga", "24e", 0.2802, 0, 0]], "relaxed_in": "r²SCAN", "starting_structure": "a calculated one from the Alexandria database"}, "ground_state": {"method": "r²SCAN", "program": "our DFT code", "energy_above_hull_meV_per_atom": 69, "magnetic_order": "antiferromagnetic", "kind_of_order_is_decided_in_this_method": false}, "notes_on_the_results": {"notes": ["Within 1.5 eV of the Fermi level the density of states, per eV and atom and averaged over about 0.1 eV, is highest (0.89) at the lower end of that range. Within 1.5 eV of the Fermi level it is lowest (0.31) at +0.40 eV.", "The remaining notes are on the crystal's structure and ground state.", "The magnetic order is undecided, since the lowest states are too close to rank with confidence. Only some starts reach its moments, and DFT often gives such a metal moments that the real one lacks, so this one's may not be real."]}, "run_times": {"this_property": ["Our DFT code, r²SCAN single point with density of states, 2 runs (18 atoms, 968-point k-mesh for the density of states, spin-polarised): 64 s (144 k-points) and 74 s (486 k-points) on 16 vCPUs (AMD EPYC)."]}}